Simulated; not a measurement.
{"formula": "Ti5Pd6Zn", "space_group": "Immm", "property": "Bader charges", "method": {"name": "r²SCAN, with Bader's analysis of the density", "program": "our DFT code", "known_error": "In our tests on over 100 crystals, our DFT code's and VASP's mean charges of an element differed by 0.01 e in the median, and by about 0.3 e at most, in perchlorates, where our DFT code's match a calculation with all the electrons."}, "notes": ["Sites are numbered by element in the order of the structure's list, and are given only where an element's atoms differ by 0.05 e or more.", "A Bader charge is not an oxidation state: in a salt it's usually smaller, and in an alloy it also counts how the atoms share the space.", "Our own script averages the atoms' charges, and gives any maximum of the density on a bond between two like atoms of a non-metal or metalloid to those atoms.", "Electrons between the atoms, as in an electride, count as an atom's unless the density has a maximum there.", "The remaining notes are on the crystal's structure and ground state.", "r²SCAN can give a metal moments that are too large, or that the real one lacks, and can choose the wrong order."], "caution": "The crystal's structure or ground state is in some doubt; see the notes after the results.", "values": {"mean_charges_e": {"Ti": 1.3, "Pd": -1.12, "Zn": 0.19}, "charges_of_unlike_sites_e": {"Ti1": 1.21, "Ti2": 1.41, "Ti3": 1.24, "Pd1": -1.05, "Pd2": -1.15}, "mean_basin_volumes_Å3": {"Ti": 10.6, "Pd": 19.5, "Zn": 12.5}}, "structure": {"cell": {"a": 4.037, "b": 7.462, "c": 12.097}, "sites": [["Ti", "2a", 0, 0, 0], ["Ti", "4i", 0, 0, 0.326], ["Ti", "4j", 0.5, 0, 0.1582], ["Pd", "4h", 0, 0.2333, 0.5], ["Pd", "8l", 0, 0.2571, 0.1671], ["Zn", "2d", 0.5, 0, 0.5]], "relaxed_in": "r²SCAN", "starting_structure": "a calculated one from the Alexandria database"}, "ground_state": {"method": "r²SCAN", "program": "our DFT code", "energy_above_hull_meV_per_atom": 28, "magnetic_order": "antiferromagnetic", "kind_of_order_is_decided_in_this_method": false}, "notes_on_the_results": {"notes": ["The remaining notes are on the crystal's structure and ground state.", "The magnetic order is undecided, since the lowest states are too close to rank with confidence."]}, "run_times": {"this_property": ["Our DFT code, r²SCAN single point with Bader charges (24 atoms, 270 k-points, spin-polarised): 2.4 min on 16 vCPUs (AMD EPYC)."]}}